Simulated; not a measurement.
{"formula": "PbBrCl", "space_group": "Pnma", "property": "Seebeck coefficient against doping and temperature", "of": {"carriers": "holes"}, "method": {"name": "Boltzmann equation at a constant relaxation time, on r²SCAN's bands with spin–orbit coupling and without rVV10", "program": "The DFT code and BoltzTraP2 26.3.1", "known_error": "In our only tests with gaps over 1 eV in r²SCAN, on three oxides and TiCoSb, whose gaps reach 2.2 eV, it fell short of all 14 measured coefficients, typically by a third. Our checks add no k-points between the lines that a note describes, so a value can occasionally be off by several times what they show, above all where many bands cross near an edge, as in a supercell."}, "notes": ["Each mass is that of one parabolic band with as many holes and the same conductivity or Seebeck coefficient.", "The values without an axis are for grains of all orientations side by side.", "While one sign of carrier conducts, the coefficient depends on how the relaxation time changes with energy, and not on its length. The second set of values has scattering in proportion to the density of states, which in doped crystals missed measurements by more, nearly always falling short, and sometimes had the wrong sign.", "Doping only moves the Fermi level in the static crystal's bands, which is crude at 10²¹ per cm³. Phonon drag and polarons are left out, and whether the crystal can be so doped or so heated isn't calculated.", "The remaining notes are on the crystal's structure and ground state.", "Without spin–orbit coupling, the gap in r²SCAN+rVV10 of a halide of Tl or Pb is typically about 10% too narrow.", "With spin–orbit coupling a gap in r²SCAN+rVV10 is usually too narrow, so it needn't be nearer the real one than the gap without."], "caution": "Some of these results are doubtful; see the notes after them.", "structure": {"cell": {"a": 7.755, "b": 4.572, "c": 9.179}, "sites": [["Pb", "4c", 0.247, 0.25, 0.1045], ["Br", "4c", 0.4719, 0.25, 0.8318], ["Cl", "4c", 0.3585, 0.25, 0.4318]], "relaxed_in": "r²SCAN+rVV10", "starting_structure": "a calculated one from the Materials Project"}, "values": {"net_doping_per_cm3": [1e+18, 1e+19, 1e+20, 1e+21], "seebeck_coefficient_microvolt_per_K": {"300 K": [660, 462, 270, 114], "600 K": [755, 557, 360, 170], "900 K": [800, 602, 404, 208]}, "seebeck_coefficient_with_scattering_by_density_of_states_microvolt_per_K": {"300 K": [589, 391, 198, 41], "600 K": [684, 486, 289, 104], "900 K": [740, 542, 344, 151]}, "seebeck_coefficient_by_axis_microvolt_per_K": {"a": {"300 K": [650, 453, 261, 109], "600 K": [746, 548, 351, 162], "900 K": [792, 594, 396, 200]}, "b": {"300 K": [673, 475, 282, 121], "600 K": [760, 562, 364, 172], "900 K": [798, 600, 401, 204]}, "c": {"300 K": [658, 460, 267, 110], "600 K": [766, 568, 372, 189], "900 K": [828, 629, 432, 240]}}, "conductivity_over_relaxation_time_1e18_per_ohm_m_s": {"300 K": [0.015, 0.15, 1.5, 12], "600 K": [0.01, 0.1, 1.0, 8.9], "900 K": [0.0071, 0.071, 0.7, 6.3]}, "conductivity_over_relaxation_time_by_axis_1e18_per_ohm_m_s": {"a": {"300 K": [0.022, 0.22, 2.1, 16], "600 K": [0.014, 0.14, 1.4, 11], "900 K": [0.009, 0.09, 0.89, 7.9]}, "b": {"300 K": [0.018, 0.18, 1.7, 16], "600 K": [0.013, 0.13, 1.3, 11], "900 K": [0.0089, 0.089, 0.88, 8.0]}, "c": {"300 K": [0.0066, 0.066, 0.64, 5.1], "600 K": [0.0046, 0.046, 0.45, 3.9], "900 K": [0.0034, 0.034, 0.34, 3.1]}}, "fermi_level_below_the_valence_band_top_eV": {"300 K": [-0.13, -0.07, -0.01, 0.08], "600 K": [-0.34, -0.22, -0.1, 0.04], "900 K": [-0.57, -0.39, -0.21, -0.02]}, "conductivity_mass_in_electron_masses": {"300 K": [1.8, 1.8, 1.9, 2.3], "600 K": [2.7, 2.7, 2.7, 3.2], "900 K": [4.0, 4.0, 4.0, 4.5]}, "seebeck_mass_in_electron_masses": {"300 K": [3.6, 3.6, 3.7, 4.2], "600 K": [3.8, 3.8, 3.8, 3.7], "900 K": [3.6, 3.6, 3.6, 3.4]}, "highest_power_factor_over_relaxation_time_1e10_W_per_m_K2_s": {"300 K": 17, "600 K": 26, "900 K": 27}, "doping_at_that_power_factor_per_cm3": {"300 K": 7e+20, "600 K": 9e+20, "900 K": 1e+21}, "seebeck_coefficient_at_that_power_factor_microvolt_per_K": {"300 K": 133, "600 K": 182, "900 K": 208}, "gap_of_these_bands_eV": 3.2}, "ground_state": {"method": "r²SCAN+rVV10", "program": "dft", "energy_above_hull_meV_per_atom": 0, "magnetic_order": "none"}, "notes_on_the_results": {"notes": ["The bands have a gap of 3.20 eV, against a gap of 3.91 eV without spin–orbit coupling.", "Within 0.3 eV of their top, the valence bands have maxima at a point near k = (0, 0.4, 0) (2 valleys), at the zone-boundary point k = (0.5, 0, 0.5) (one valley, shared by 2 bands, 0.10 eV lower), at a point near k = (0.19, 0.42, 0) (2 valleys, 0.27 eV lower), at the zone-boundary point k = (0.5, 0.5, 0.5) (one valley, shared by 2 bands, 0.27 eV lower) and further off at other points. Here k is in the reciprocal axes of the conventional cell. Valleys with a barrier of under 15 meV between them count as one. Where two bands cross, the interpolation can make the crossing look like a valley.", "The sums count the calculated bands' states within 1.2 eV of the band edges, with BoltzTraP2's limit on the Fermi function's argument (fd._FD_XMAX) set to 60. For the second set, our script finds the mean squared velocity at each energy in bins of 0.005 meV, on up to eight randomly shifted k-meshes.", "BoltzTraP2 interpolated the bands from 747 k-points that symmetry leaves distinct, and misses further points near the edges by about 1 meV. The crystal's lattice planes lie up to 9.2 Å apart, so each k-point near a band edge was put on a line of 16 across the zone, at right angles to those planes. As a check, the sums were repeated with lines of half as many, and with a Fourier series that is smoother from one line to the next, each time with other random shifts. That changes the given tables of Seebeck coefficients and conductivities by 3% or less, with a coefficient's size taken as at least 86 μV/K and at most 500.", "The highest power factor is sought among the dopings of 10¹⁷ to 10²¹ per cm³ that give the coefficient the carriers' own sign, and leave the Fermi level within 0.5 eV of the gap. At 900 K it is still rising at one of those limits.", "The remaining notes are on the crystal's structure and ground state.", "Learned potentials relaxed some other structures of this formula and put them higher, and DFT didn't calculate them, so one may still be lower."]}, "run_times": {"this_property": ["r²SCAN single point, 2 runs (12 atoms): 8 s (45 k-points) and 11 s (112 k-points) on 4 vCPUs (AMD EPYC).", "r²SCAN single point with band energies (12 atoms, 45 k-points, bands at 68 k-points): 8 s on 16 vCPUs (AMD EPYC).", "r²SCAN single point with band energies, 3 runs (12 atoms, 45 k-points): from 11 s (bands at 10 k-points) to 14 s (bands at 49 k-points) on 4 vCPUs (AMD EPYC), summing to 38 s.", "r²SCAN+SOC single point with band energies (12 atoms, 45 k-points, bands at 32 k-points): 49 s on 4 vCPUs (AMD EPYC).", "r²SCAN+SOC single point with band energies, 2 runs (12 atoms, 45 k-points): 12 s (bands at 32 k-points) and 47 s (bands at 145 k-points) on 16 vCPUs (AMD EPYC).", "r²SCAN+SOC single point with band energies, 3 runs (12 atoms, 45 k-points): from 1.7 min (bands at 195 k-points) to 7.3 min (bands at 194 k-points) on 16 vCPUs (Intel Xeon), summing to 11 min.", "BoltzTraP2, band interpolation and Boltzmann transport, 3 runs (12 atoms, 17 bands): from 16 s (747 irreducible k-points) to 17 s (405 irreducible k-points) on 4 vCPUs (AMD EPYC), summing to 49 s.", "BoltzTraP2, band interpolation and search for valleys (12 atoms, 17 bands, 169 irreducible k-points): 4 s on 4 vCPUs (AMD EPYC).", "Together these used 3.4 vCPU-hours."]}}